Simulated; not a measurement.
{"title": "The residual resistivity of amorphous Al3Lu", "composition, at.%": {"Al": 75.0, "Lu": 25.0}, "the perfect crystal": "Al3Lu (L12), Pm-3m (221)", "series": ["The residual resistivity of amorphous Lu–Al", "The residual resistivity of Al3Lu (L12) as it loses its order", "The residual resistivity of amorphous aluminides"], "method": "The Kubo–Greenwood formula, summed by our own script on the levels and velocities of plane-wave PAW DFT in VASP 6.6.1, in r²SCAN, PBEsol and LDA, all on structures that PBEsol relaxed at 400 eV on 2×2×2 k-points. Each method has one self-consistent run on each cell, on 8 other inequivalent k-points, at 400 eV, with a Gaussian smearing of 0.1 eV and the PBE PAW datasets Al and Lu_3. The runs have no spin, and no moments were tried. A periodic cell conducts perfectly by itself, so each one's conductivity, as a mean over directions, was summed with an added scattering rate η of 0.1 to 0.5 eV (a Lorentzian's half width), and fitted to 1/(ρ + aη) + cη. The result is the cells' mean ρ, and the extrapolation is our own. The atoms are at rest, so it leaves out phonons, as well as grain boundaries, surfaces, spin–orbit coupling and localisation beyond the cell.", "structures found by": "Three glasses of 140 atoms in a cube were quenched on the learned potential PET-MAD-XS, which has no spin, with every mass set to 40 u. Each random packing was held at 3200 K for 4 ps, cooled to 960 K at a fixed volume, in 20 ps, and then further at zero pressure. The learned potential PET-MAD relaxed its atoms, and PBEsol then relaxed those and its volume. That is a far faster quench than any real one, and a deposited film may be less dense, differently ordered, partly crystalline or of several phases.", "our tests": "We haven't tested the size of the glass's cell, or the speed of its quench.", "lab check": "This method missed its lab check on glasses. r²SCAN (or PBEsol, for one with moments) was off by a factor of 1.5 on average, where our limit for passing is 1.35, against the measured resistivities of 14 amorphous alloys of transition metals with Si, Al or N. It was too low for 12 of them, and sevenfold too low for the richest in Si. It also put two of Ti with Si in the wrong order, among three pairs that differ only in composition. All were of two elements, only one had N, and none had Cu, Ru, Rh, Ir, B, C, O or two transition metals.", "results": {"r²SCAN": {"the residual resistivity, in µΩ·cm": 110, "the same from each cell alone, µΩ·cm": [104, 107, 118], "the same from η of 0.2 to 0.6 eV, µΩ·cm": 110, "states at the Fermi level, per eV and atom": 0.44, "the perfect crystal's states there": 0.29, "energy over the perfect crystal, eV per atom": 0.194}, "PBEsol": {"the residual resistivity, in µΩ·cm": 105, "the same from each cell alone, µΩ·cm": [99.6, 104, 111], "the same from η of 0.2 to 0.6 eV, µΩ·cm": 105, "states at the Fermi level, per eV and atom": 0.48, "the perfect crystal's states there": 0.34, "energy over the perfect crystal, eV per atom": 0.197}, "LDA": {"the residual resistivity, in µΩ·cm": 106, "the same from each cell alone, µΩ·cm": [100, 105, 112], "the same from η of 0.2 to 0.6 eV, µΩ·cm": 106, "states at the Fermi level, per eV and atom": 0.48, "the perfect crystal's states there": 0.34, "energy over the perfect crystal, eV per atom": 0.21}}, "the methods' range, as % of their mean": 5, "each element's rough share of the states at the Fermi level within the atoms' spheres, in r²SCAN, %": {"Al": 32, "Lu": 68}, "the relaxed cells, in PBEsol": {"density, g/cm³": 5.51, "the perfect crystal's density, g/cm³": 5.88, "swelling over the perfect crystal with as many atoms, % by volume (unsure by 0.5 points or more)": 6.6, "shortest and typical distance from an atom of the first element to the nearest of the second, Å": {"Lu–Lu": [3.09, 3.51], "Lu–Al": [2.77, 2.9], "Al–Al": [2.5, 2.64]}}, "the first cell": {"vectors, Å": [[13.918, 0.0, 0.0], [0.0, 13.918, 0.0], [0.0, 0.0, 13.918]], "atoms, Å": [["Al", 12.38, 7.92, 13.39], ["Al", 7.9, 2.38, 12.43], ["Al", 2.05, 13.65, 11.86], ["Al", 10.88, 8.66, 9.76], ["Al", 5.61, 8.96, 7.86], ["Al", 12.9, 13.68, 4.94], ["Al", 4.07, 11.27, 8.55], ["Al", 5.92, 4.07, 12.17], ["Al", 3.11, 4.27, 5.62], ["Al", 9.0, 6.33, 10.53], ["Al", 9.93, 10.78, 7.83], ["Al", 4.97, 9.78, 10.47], ["Al", 8.62, 4.65, 7.06], ["Al", 5.21, 9.9, 1.88], ["Al", 2.31, 4.41, 9.21], ["Al", 7.02, 6.58, 8.15], ["Al", 0.37, 4.25, 4.73], ["Al", 1.6, 3.56, 0.12], ["Al", 9.68, 13.09, 9.15], ["Al", 5.42, 3.04, 4.62], ["Al", 7.16, 10.31, 11.78], ["Al", 10.58, 5.83, 13.71], ["Al", 10.52, 4.51, 9.09], ["Al", 13.23, 7.1, 4.38], ["Al", 10.03, 3.91, 11.74], ["Al", 7.95, 5.71, 13.15], ["Al", 0.3, 1.62, 12.44], ["Al", 13.41, 4.5, 8.85], ["Al", 5.51, 1.07, 13.12], ["Al", 0.19, 9.01, 8.34], ["Al", 9.53, 1.5, 10.57], ["Al", 11.76, 10.55, 12.2], ["Al", 7.1, 2.24, 6.62], ["Al", 1.05, 3.17, 7.12], ["Al", 5.13, 12.72, 0.55], ["Al", 3.27, 7.94, 10.56], ["Al", 7.43, 7.58, 3.85], ["Al", 11.16, 13.23, 11.34], ["Al", 7.34, 1.09, 3.82], ["Al", 4.19, 7.79, 13.2], ["Al", 1.2, 2.56, 2.73], ["Al", 3.47, 10.46, 5.92], ["Al", 4.8, 10.33, 13.16], ["Al", 7.68, 0.19, 0.96], ["Al", 0.94, 6.67, 9.98], ["Al", 0.55, 13.87, 2.57], ["Al", 8.79, 5.82, 2.08], ["Al", 7.6, 0.71, 8.88], ["Al", 9.59, 10.93, 10.7], ["Al", 5.67, 4.52, 7.09], ["Al", 11.17, 5.3, 3.6], ["Al", 2.94, 11.89, 2.18], ["Al", 5.85, 11.49, 6.41], ["Al", 13.21, 1.71, 0.99], ["Al", 12.48, 6.88, 8.5], ["Al", 6.36, 5.22, 3.39], ["Al", 2.45, 11.8, 13.49], ["Al", 10.23, 8.88, 3.93], ["Al", 9.79, 7.0, 7.88], ["Al", 10.25, 12.35, 13.71], ["Al", 5.32, 13.57, 8.25], ["Al", 1.48, 11.3, 7.68], ["Al", 5.54, 9.48, 4.56], ["Al", 4.8, 7.27, 2.62], ["Al", 12.56, 2.04, 6.54], ["Al", 3.18, 0.47, 3.66], ["Al", 3.06, 13.38, 6.5], ["Al", 4.81, 4.26, 9.8], ["Al", 5.5, 5.68, 0.5], ["Al", 2.75, 13.63, 9.32], ["Al", 1.97, 6.3, 3.98], ["Al", 12.75, 10.11, 3.99], ["Al", 8.74, 12.77, 3.19], ["Al", 5.35, 0.44, 5.63], ["Al", 8.11, 8.73, 9.49], ["Al", 4.11, 6.45, 8.52], ["Al", 0.09, 8.25, 1.77], ["Al", 12.38, 3.74, 13.15], ["Al", 2.33, 6.64, 1.12], ["Al", 6.71, 8.32, 13.88], ["Al", 5.67, 1.48, 10.41], ["Al", 11.29, 13.34, 7.16], ["Al", 0.29, 11.14, 2.0], ["Al", 7.91, 10.3, 3.52], ["Al", 10.36, 11.35, 5.06], ["Al", 1.51, 8.04, 12.44], ["Al", 9.47, 6.6, 5.27], ["Al", 0.27, 5.86, 13.22], ["Al", 0.85, 9.19, 5.74], ["Al", 2.63, 9.39, 0.65], ["Al", 11.34, 7.32, 1.98], ["Al", 9.62, 1.43, 2.37], ["Al", 0.22, 10.06, 13.41], ["Al", 10.27, 0.6, 4.81], ["Al", 13.31, 8.76, 10.87], ["Al", 2.82, 8.74, 7.95], ["Al", 1.19, 1.92, 9.53], ["Al", 1.18, 1.33, 5.16], ["Al", 12.95, 11.38, 6.45], ["Al", 0.53, 4.02, 11.26], ["Al", 13.81, 13.51, 10.47], ["Al", 8.84, 8.5, 1.61], ["Al", 4.34, 3.21, 0.12], ["Al", 5.2, 1.37, 2.14], ["Al", 10.61, 3.74, 1.48], ["Lu", 4.53, 7.0, 5.66], ["Lu", 2.68, 9.15, 3.45], ["Lu", 8.09, 9.18, 6.29], ["Lu", 11.46, 10.1, 1.21], ["Lu", 9.87, 2.03, 7.51], ["Lu", 2.7, 0.72, 0.63], ["Lu", 3.05, 5.46, 12.14], ["Lu", 11.65, 13.03, 2.42], ["Lu", 11.75, 4.87, 6.38], ["Lu", 5.63, 12.37, 3.5], ["Lu", 9.46, 8.47, 12.57], ["Lu", 1.12, 6.34, 6.93], ["Lu", 8.89, 3.62, 4.33], ["Lu", 13.64, 5.11, 1.99], ["Lu", 4.74, 12.62, 11.38], ["Lu", 7.1, 11.43, 9.02], ["Lu", 3.16, 2.42, 11.52], ["Lu", 3.87, 2.15, 7.75], ["Lu", 1.34, 11.98, 4.68], ["Lu", 12.23, 2.11, 10.08], ["Lu", 6.11, 6.97, 11.1], ["Lu", 7.92, 13.3, 11.89], ["Lu", 13.35, 12.88, 13.43], ["Lu", 10.55, 1.34, 13.46], ["Lu", 1.77, 10.78, 10.63], ["Lu", 7.38, 3.24, 1.29], ["Lu", 3.62, 4.31, 2.6], ["Lu", 11.72, 8.7, 6.47], ["Lu", 12.42, 11.29, 9.34], ["Lu", 12.21, 2.43, 3.66], ["Lu", 8.16, 13.17, 6.31], ["Lu", 7.59, 3.67, 9.63], ["Lu", 7.69, 11.11, 0.68], ["Lu", 0.3, 13.9, 7.59], ["Lu", 12.07, 5.99, 11.19]]}, "run_times": ["melting and quenching, on the learned potential PET-MAD-XS, 3 runs (140 atoms): 678 to 907 s each on 4 vCPUs (AMD EPYC, Intel Xeon).", "relaxations with the learned potential PET-MAD, and not DFT, 4 runs (140 to 208 atoms): 25 to 33 s each on 4 vCPUs (AMD EPYC).", "PBEsol relaxation, in VASP, 4 runs (140 to 208 atoms): 726 to 2,653 s each on 32 vCPUs (AMD EPYC, Intel Xeon).", "r²SCAN single point with optical matrix elements, in VASP, 6 runs (140 to 208 atoms): 779 to 4,263 s each on 32 vCPUs (AMD EPYC).", "PBEsol single point with optical matrix elements, in VASP, 6 runs (140 to 208 atoms): 602 to 1,910 s each on 32 vCPUs (AMD EPYC, Intel Xeon).", "LDA single point with optical matrix elements, in VASP, 6 runs (140 to 208 atoms): 583 to 1,952 s each on 32 vCPUs (AMD EPYC, Intel Xeon)."]}